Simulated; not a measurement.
{"formula": "ScMg5Rh6", "space_group": "Cmmm", "property": "Bader charges", "method": {"name": "r²SCAN, with Bader's analysis of the density", "program": "our DFT code", "known_error": "In our tests on over 100 crystals, our DFT code's and VASP's mean charges of an element differed by 0.01 e in the median, and by about 0.3 e at most, in perchlorates, where our DFT code's match a calculation with all the electrons."}, "notes": ["Sites are numbered by element in the order of the structure's list, and are given only where an element's atoms differ by 0.05 e or more.", "A Bader charge is not an oxidation state: in a salt it's usually smaller, and in an alloy it also counts how the atoms share the space.", "Our own script averages the atoms' charges, and gives any maximum of the density on a bond between two like atoms of a non-metal or metalloid to those atoms.", "Electrons between the atoms, as in an electride, count as an atom's unless the density has a maximum there."], "structure": {"cell": {"a": 4.397, "b": 13.169, "c": 6.225}, "sites": [["Sc", "2a", 0, 0, 0], ["Mg", "2d", 0, 0, 0.5], ["Mg", "4i", 0, 0.3313, 0], ["Mg", "4j", 0, 0.333, 0.5], ["Rh", "4l", 0, 0.5, 0.2519], ["Rh", "8n", 0, 0.1664, 0.2508]], "relaxed_in": "r²SCAN", "starting_structure": "a calculated one from the Alexandria database"}, "values": {"mean_charges_e": {"Sc": 1.55, "Mg": 1.58, "Rh": -1.58}, "charges_of_unlike_sites_e": {"Rh1": -1.54, "Rh2": -1.6}, "mean_basin_volumes_Å3": {"Sc": 9.7, "Mg": 5.2, "Rh": 24.1}}, "ground_state": {"method": "r²SCAN", "program": "our DFT code", "energy_above_hull_meV_per_atom": 0, "magnetic_order": "none"}, "run_times": {"this_property": ["Our DFT code, r²SCAN single point with Bader charges (12 atoms, 480 k-points): 34 s on 4 vCPUs (AMD EPYC)."]}}